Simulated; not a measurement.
{"formula": "KLiMnO2", "space_group": "C2/m", "property": "lattice thermal conductivity", "of": {"temperature_K": 600}, "method": {"name": "the phonons' Boltzmann equation with three-phonon, four-phonon and isotope scattering but none by spins, and wave-like tunnelling between branches, on forces from r²SCAN+U", "program": "The DFT code, phono3py 4.13 and FourPhonon 1.3, with our own scripts for the force constants", "known_error": "In our tests near 300 K, some in PBEsol, crystals that were too anharmonic for this method or had imaginary modes came out at 0.3 to 4 times the measured value."}, "notes": ["The crystal is taken as perfectly ordered, and any mixing of its elements on one kind of site, as in a solid solution, would usually lower the conductivity, and greatly if their masses differ widely.", "An element's sites are numbered in the order in which the structure lists them.", "Wavevectors q are in the reciprocal axes of the conventional cell.", "The remaining notes are on the crystal's structure and ground state.", "In our tests on oxides of divalent Mn or Ni, the gap in r²SCAN with a U was mostly too narrow, by up to 1.8 eV.", "r²SCAN+U can choose the wrong magnetic order, or give one to a crystal that really has none."], "caution": "Some of these results are doubtful; see the notes after them.", "values": {"conductivity_W_per_m_K": null}, "structure": {"cell": {"a": 11.075, "b": 3.377, "c": 8.339, "beta": 120.73}, "sites": [["K", "4i", 0.1586, 0, 0.1313], ["Li", "4i", 0.3375, 0, 0.5547], ["Mn", "4i", 0.0447, 0, 0.6832], ["O", "4i", 0.1626, 0, 0.5586], ["O", "4i", 0.4685, 0, 0.1935]], "relaxed_in": "r²SCAN+U (U = 1.7 eV on Mn)", "starting_structure": "a calculated one from the Materials Project"}, "ground_state": {"method": "r²SCAN+U", "program": "dft", "energy_above_hull_meV_per_atom": 0, "magnetic_order": "antiferromagnetic"}, "notes_on_the_results": {"notes": ["The conductivity isn't settled, since in displacements as large as thermal motion's at 600 K the cubic forces are 33.4% of the harmonic ones, and we trust force constants of the lattice at rest only up to 30%. The fitted force constants give no imaginary phonon.", "Its phonons' widths are on average 9.3% of their frequencies, where we trust this perturbation theory only up to 8%. Without four-phonon scattering, whose calculated rates are unsure once they are so high, the mean width would be 5.9%. The solution itself came to 1.40 W/(m K), as a mean over directions. That and the figures below may be far off, and count as no values. In our tests, crystals that were too anharmonic mostly came out at 0.4 to 0.9 times their measured conductivities, but CuI at 4 times. The force constants were fitted to the forces in 70 randomly displaced supercells, with Born charges found by perturbation theory with PBEsol+U, on the crystal as relaxed in that, with a U of 3.9 eV on Mn.", "By direction, the solution came to 1.36 W/(m K) along a, 1.83 along b and 1.18 along c, and its principal values are 0.97, 1.39 and 1.83. The lowest lies 14° from the normal to a and b.", "The forces are those of the antiferromagnetic state that was calculated, at 0 K. Its spins then have less symmetry than the crystal, so the fit averages the force constants over their domains, and misses the harmonic forces by 0.5%. Heat that the spins carry is left out, and so is their scattering of phonons. That scattering would lower the lattice's part, above all where the spins are disordered. In our test at 300 K, MnF₂, MnO and MnTe, and NiO and Fe₂O₃ with a U, came out at 0.7 to 1.4 times their measured conductivities, but Cr₂O₃ at 3.4 times.", "The heat capacity is 2.93 MJ/(m³ K). In displacements as large as classical thermal motion's, the cubic forces are 33% of the harmonic ones. The strongest bonds set that figure, which says little of a loosely held atom. Over all the modes, most of which carry little heat, the phonons' widths are on average 9.3% of their frequencies, and would be 5.9% without four-phonon scattering. Four-phonon collisions make 29% of the scattering of those that carry the heat.", "Half of the heat is carried by phonons below 71 cm⁻¹, and nine tenths below 299, in a spectrum that reaches 632. Half is carried by free paths of over 3.1 nm, in modes that hold 1.4% of the heat capacity. Half is carried by phonons that are faster than 2.6 km/s, and half by those that live longer than 1.2 ps. These medians follow whichever modes still carry the heat, so more scattering can raise them.", "By frequency, in steps of 50 cm⁻¹ from zero, the shares of the heat are 36, 28, 18, 4, 2, 2, 4, 1 and 2%, with 3% above 450. By branch, counted from the lowest at each wavevector, the first 6 carry 14, 29, 18, 6, 4 and 4%, and the other 24 together 25%.", "These are the 8 modes with the largest shares of the heat on this mesh of 1,050 wavevectors, each with its number of equivalent wavevectors, its frequency, speed and lifetime, and their joint share: branch 3 at q = (1/5, 0, −1/7), ×2, 42 cm⁻¹, 6.1 km/s, 6.1 ps, 2.6%; branch 2 at q = (1/5, 1/15, −1/7), ×4, 33 cm⁻¹, 3.4 km/s, 11 ps, 2.5%; branch 2 at q = (0, 1/15, 1/7), ×4, 32 cm⁻¹, 3.4 km/s, 10 ps, 2.3%; branch 2 at q = (1/5, 0, −1/7), ×2, 24 cm⁻¹, 3.5 km/s, 16 ps, 2.2%; branch 3 at q = (0, 0, 1/7), ×2, 36 cm⁻¹, 5.5 km/s, 5.6 ps, 1.9%; branch 3 at q = (1/5, 0, 0), ×2, 40 cm⁻¹, 5.7 km/s, 4.8 ps, 1.8%; branch 3 at q = (0, 1/15, 0), ×2, 38 cm⁻¹, 5.6 km/s, 4.6 ps, 1.8%; branch 2 at q = (0, 0, 1/7), ×2, 22 cm⁻¹, 3.4 km/s, 13 ps, 1.7%. The modes nearest Γ also stand for the longer waves that the mesh misses, so their shares, and those of the lowest frequencies, depend on the mesh. The four-phonon rates are sampled at random, so the lifetime and share of a mode that is scattered mostly that way can be far off.", "It would be 35% higher without four-phonon scattering, the same with one isotope of each element, and 1% lower by relaxation times, which treat every collision as resisting the flow. Tunnelling between modes gives 32% of it, or 0.45 W/(m K), which is left out of the shares of the heat above. Our own correction for the longest sound waves, which phono3py's mesh samples poorly, gives 8% of the conductivity. In grains of 100 nm, whose walls scatter every phonon, it is 1.30 W/(m K), or 93% as much. That includes 0.45 W/(m K) of tunnelling, which was calculated again with the walls' scattering added to the modes' widths. Of the heat in those grains, tunnelling aside, half is carried below 78 cm⁻¹ and nine tenths below 313, and the lowest three branches carry 57%. With tunnelling, the conductivity within such a grain is 1.25 W/(m K) along a, 1.75 along b and 1.06 along c. Tunnelling isn't calculated again for the mean values without four-phonon scattering and with one isotope of each element, but is held at 0.45 W/(m K).", "By the fitted force constants, the lowest optical mode at Γ is 69 cm⁻¹, moving the atoms mostly along b, with 88% of its kinetic energy on K; and the lowest mode of the waves that double the cell, at q = (0, 0, 1/2), is 29 cm⁻¹, moving the atoms mostly along b, with 40% of its kinetic energy on Mn, 34% on K and 22% on O (11% on O1 and 10% on O2). Under 40 cm⁻¹ the fit can be off by tens of cm⁻¹, and can hide a weak instability. A mode can be low because its atoms are heavy, so these shares needn't show which atom is held most loosely.", "At 600 K its phonons are strongly damped. Heat then also shifts their frequencies, which is left out, and can change the value by a third or more.", "A separate calculation of its harmonic spectrum, by frozen waves, found no imaginary mode at its own wavevectors.", "The remaining notes are on the crystal's structure and ground state.", "Learned potentials relaxed some other structures of this formula and put them higher, and DFT didn't calculate them, so one may still be lower."]}, "run_times": {"this_property": ["Drawing of randomly displaced supercells: 2 s on 4 vCPUs (AMD EPYC).", "r²SCAN+U single point, 74 runs (spin-polarised): from 11 s (60 atoms, 4 k-points) to 58 s (100 atoms, 2×2×2 k-mesh) on 16 vCPUs (AMD EPYC), summing to 32 min.", "PBEsol+U single point (20 atoms, 36 k-points, spin-polarised): 11 s on 4 vCPUs (AMD EPYC).", "PBEsol+U single point (20 atoms, 168 k-points, spin-polarised): 16 s on 16 vCPUs (AMD EPYC).", "PBEsol+U relaxation (20 atoms, 36 k-points, spin-polarised, 6 steps): 13 s on 16 vCPUs (AMD EPYC).", "PBEsol+U single point with band energies, 2 runs (20 atoms, 168 k-points, spin-polarised): 15 s (bands at 22 k-points) and 37 s (bands at 154 k-points) on 16 vCPUs (AMD EPYC).", "PBEsol+U DFPT permittivity and Born charges with their ground state (20 atoms, 60 k-points, further k-points of its own for the field's response, spin-polarised): 56 s on 16 vCPUs (AMD EPYC).", "phono3py and FourPhonon, phonon Boltzmann transport with three-phonon scattering and randomly sampled four-phonon processes, after a fit of force constants to given forces (10 atoms, 1,050 three-phonon q-points): 13 min on 16 vCPUs (AMD EPYC).", "Together these used 13 vCPU-hours."]}}